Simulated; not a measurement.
{"formula": "NaSr3Sb2H", "space_group": "Immm", "property": "refractive index and optical absorption", "method": {"name": "r²SCAN+rVV10 by independent particles, moved to HSE06's gap, without excitons, local fields, phonons or spin–orbit coupling", "program": "dft", "known_error": "In our tests on 54 crystals with direct gaps over 1.2 eV, it missed the refractive index measured below the gap by 3% on average, while Abbe numbers were about a quarter too high, and absorption near the edge was often only half the measured."}, "notes": ["If p, d or f levels of Sb form a band edge, spin–orbit coupling mixes them, which can shrink the spread between polarisations.", "The onsets share the error of HSE06's gap. In our tests on 150 semiconductors to which it gave 1 to 4 eV, HSE06 missed the measured gap by 0.3 eV on average, and was up to about 1 eV too narrow in ionic ones.", "Coordinates of k are in the reciprocal axes of the conventional cell.", "The remaining notes are on the crystal's structure and ground state.", "The gap in r²SCAN+rVV10 is typically 20 to 30% too narrow, by our tests."], "caution": "Some of these results are doubtful; see the notes after them.", "structure": {"cell": {"a": 4.739, "b": 4.923, "c": 17.55}, "sites": [["Na", "2a", 0, 0, 0], ["Sr", "2c", 0.5, 0.5, 0], ["Sr", "4j", 0.5, 0, 0.1741], ["Sb", "4j", 0.5, 0, 0.3649], ["H", "2b", 0, 0.5, 0.5]], "relaxed_in": "r²SCAN+rVV10", "starting_structure": "a calculated one from the Alexandria database"}, "values": {"refractive_index_at_long_wavelengths": 2.72, "electronic_permittivity": 7.42, "refractive_index_at_589_nm": 3.25, "refractive_index_at_589_nm_by_polarisation": {"along a": 3.2, "along b": 3.34, "along c": 3.22}, "birefringence_at_long_wavelengths": 0.106, "birefringence_at_589_nm": 0.137, "abbe_number": null, "onset_of_direct_absorption_at_1_per_μm_eV": 1.59, "onset_above_band_gap_eV": 0.12, "onset_of_direct_absorption_at_10_per_μm_eV": 2.44, "direct_absorption_at_589_nm_per_μm": 4.4, "efficiency_of_an_ideal_solar_cell_0.5_μm_thick_by_direct_absorption_percent": 27.1}, "ground_state": {"method": "r²SCAN+rVV10", "program": "dft", "energy_above_hull_meV_per_atom": 0, "magnetic_order": "none"}, "notes_on_the_results": {"notes": ["Every transition is moved up by 0.26 eV, which makes the least direct gap 1.57 eV, as in HSE06. The band gap in HSE06 is 1.47 eV, and without phonons nothing is absorbed between the two.", "The transition across r²SCAN+rVV10's least direct gap, at the zone-boundary point k = (0, 0, 1), is allowed: its Kane energy 2|p|²/m is 2.91 eV, as a mean over polarisations (8.7 along a, 0.00 along b and 0.00 along c).", "Some polarisation reaches 1 per μm at 1.57 eV, and at 2.32 eV all of them do, a spread of 0.76 eV. By axis, it is first reached at 1.57 eV along a, 1.89 eV along b and 2.32 eV along c.", "Up to 9 eV, the mean ε₂, smoothed by 0.1 eV, has a peak of 12 at 4.2 eV.", "Light of 589 nm lies above the direct gap, so the index there is the real part of a complex one, which we haven't tested and which can change fast with the wavelength. The mean index rises by 0.4885 from 656 to 486 nm, for an Abbe number of 4.6, which doesn't count, since the crystal absorbs at or near those wavelengths.", "Sunlight (AM1.5G) offers 30.0 mA/cm² above the band gap of 1.47 eV, of which a film 500 nm thick on a mirror, with no reflection at its front, absorbs 25.2 by direct transitions. With only the radiative loss of a perfect absorber with that gap, a film's efficiency would be 27.1%.", "Spin–orbit coupling, which is left out, narrows the least direct gap by 0.10 eV, and may move the onsets by as much."]}, "run_times": {"this_property": ["HSE06 single point with band energies (7 atoms, 72 k-points, bands at 3 k-points): 12 s on 16 vCPUs (Intel Xeon).", "r²SCAN+rVV10 single point with independent-particle optics (7 atoms, 120 k-points, 60-point k-mesh for the optics, 87 bands, k·p interpolation between the k-points): 40 s on 4 vCPUs (Intel Xeon).", "r²SCAN+rVV10 single point with independent-particle optics (7 atoms, 120 k-points, 1 k-point for the optics, 27 empty bands): 24 s on 4 vCPUs (Intel Xeon).", "Together these used 7.5 vCPU-minutes."]}}